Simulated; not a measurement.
{"formula": "TbHo3S6", "space_group": "P2_1/m", "property": "relaxed structure and formation energy", "method": {"name": "r²SCAN", "program": "our DFT code", "known_error": "On compounds of trivalent lanthanides with 4f in the core in our tests, it missed measured volumes by 1.5% and five formation enthalpies by 0.1 eV per atom on average. Its competing phases and elements may have used any of our builds. Put on one zero, their energies agreed within 0.13 meV per atom in nine of ten, but about one magnetic run in fifty ended in another state."}, "notes": ["A learned potential took the relaxation's first steps, and DFT finished it. No distortion of lower symmetry was looked for, except any that an order of spins or orbitals brings, so the crystal may be unstable against one.", "The hull is built from a list of measured and predicted phases of these elements, in the same method. Most of those were relaxed by a learned potential and then loosely by DFT, which in a few left the potential's cell as it was.", "A label such as Ho1 counts that element's sites, in the structure's order.", "Our list of phases has no other structure of this formula, so none was compared.", "Tb and Ho are calculated as trivalent, with their 4f electrons held in the core, so those moments and levels are left out. Their PAW files are pslibrary's, regenerated with an added f projector that was set by agreement with VASP.", "Holding 4f in the core leaves false steps in formation energy from one lanthanide to the next. The energy above the hull mostly cancels these steps. A frozen 4f shell overstates the lanthanides' contraction. In our r²SCAN tests against measured cells, insulators' volumes were typically 2% too large with Pr or Nd and 1 to 2% too small with Dy to Tm, against 0.5% too large with Y, La or Lu.", "The gap in r²SCAN is typically 20 to 30% too narrow, by our tests."], "values": {"formation_energy_eV_per_atom": -2.408, "energy_above_hull_meV_per_atom": 3, "band_gap_eV": 1.41, "gap_is_direct": true, "least_direct_gap_eV": 1.41, "density_g_per_cm3": 6.14, "volume_Å3_per_atom": 22.89, "magnetic_order_without_4f_moments": "none", "dimensions_of_bonding": 3, "is_polar": false, "nearest_neighbours_Å": {"Ho–S": 2.64, "Tb–S": 2.81}, "neighbours": {"Tb": "8 S at 2.81 to 3.00 Å", "Ho1 and Ho2": "6 S at 2.64 to 2.76 Å [HoS₆ octahedron, angles 83 to 99°]", "Ho3": "7 S at 2.67 to 2.92 Å", "S1": "3 Tb (2 at 2.81 and 1 at 2.89 Å) and 2 Ho at 2.92 Å", "S2 and S3": "4 Ho at 2.65 to 2.89 Å", "S4": "3 Ho (2 at 2.75 and 1 at 2.84 Å) and 2 Tb at 2.97 Å", "S5": "3 Ho (2 at 2.64 and 1 at 2.68 Å) and 1 Tb at 2.89 Å", "S6": "3 Ho (1 at 2.71 and 2 at 2.76 Å) and 2 Tb at 3.00 Å"}, "shortest_distances_of_other_pairs_Å": {"Tb–Ho": 3.86, "Tb–Tb": 3.92, "Ho–Ho": 3.92}, "lowest_mixture_of_other_formulas": [{"formula": "Ho2S3", "space_group": "Ia-3", "share_of_atoms": 0.75, "formation_energy_eV_per_atom": -2.411, "structure_is_by_analogy": true}, {"formula": "Tb2S3", "space_group": "Pnma", "share_of_atoms": 0.25, "formation_energy_eV_per_atom": -2.41, "structure_is_from": "the Materials Project"}], "energy_above_that_mixture_meV_per_atom": 3}, "structure": {"cell": {"a": 10.966, "b": 3.925, "c": 11.233, "beta": 108.77}, "sites": [["Tb", "2e", 0.0452, 0.25, 0.1913], ["Ho", "2e", 0.1611, 0.25, 0.5843], ["Ho", "2e", 0.4343, 0.25, 0.3317], ["Ho", "2e", 0.682, 0.25, 0.0032], ["S", "2e", 0.1122, 0.25, 0.9626], ["S", "2e", 0.3973, 0.25, 0.5623], ["S", "2e", 0.4774, 0.25, 0.1127], ["S", "2e", 0.7433, 0.25, 0.7757], ["S", "2e", 0.8077, 0.25, 0.2509], ["S", "2e", 0.9184, 0.25, 0.5975]], "relaxed_in": "r²SCAN", "before_relaxation": {"source": "a calculated one from the Alexandria database", "space_group": "P2_1/m", "cell": {"a": 10.998, "b": 3.939, "c": 11.266, "beta": 108.73}, "sites": [["Tb", "2e", 0.0448, 0.25, 0.1911], ["Ho", "2e", 0.1607, 0.25, 0.5844], ["Ho", "2e", 0.434, 0.25, 0.3317], ["Ho", "2e", 0.6821, 0.25, 0.0029], ["S", "2e", 0.112, 0.25, 0.9629], ["S", "2e", 0.3977, 0.25, 0.5627], ["S", "2e", 0.4775, 0.25, 0.1126], ["S", "2e", 0.744, 0.25, 0.7759], ["S", "2e", 0.8081, 0.25, 0.2506], ["S", "2e", 0.918, 0.25, 0.5977]]}}, "notes_on_the_results": {"notes": ["Through its 8 S, Tb shares faces with 2 Tb and 1 Ho, edges with 2 Tb and 6 Ho, and corners with 6 Ho. Through its 6 S, Ho1 shares edges with 3 Tb and 4 Ho, and corners with 2 Tb and 5 Ho (Ho–S–Ho 120 to 129°). Through its 6 S, Ho2 shares edges with 1 Tb and 6 Ho, and corners with 2 Tb and 4 Ho (Ho–S–Ho 120 to 142°). Through its 7 S, Ho3 shares a face with 1 Tb, edges with 2 Tb and 6 Ho, and corners with 2 Tb and 3 Ho.", "The formation energy is relative to hcp Tb (taken without spin, though weak 5d moments would lower that metal by about 20 meV per atom in r²SCAN with 4f frozen), hcp Ho (taken without spin, though weak 5d moments would lower that metal by about 20 meV per atom in r²SCAN with 4f frozen) and orthorhombic S₈.", "The relaxed crystal is itself among the listed phases, one built by analogy with a form of CeHo₃S₆.", "No moments survive from a start with parallel spins.", "The band gap is direct, at Γ."]}, "run_times": {"relaxation_and_ground_state": ["The learned potential PET-OMat, first guess at the structure, which DFT may not use (20 atoms): 11 s on 4 vCPUs (AMD EPYC).", "Our DFT code, r²SCAN single point (20 atoms, 24 k-points, spin-polarised): 47 s on 4 vCPUs (Intel Xeon).", "Our DFT code, r²SCAN single point (20 atoms, 90 k-points): 16 s on 16 vCPUs (Intel Xeon).", "Our DFT code, r²SCAN relaxation (20 atoms, 24 k-points, 6 steps): 13 s on 16 vCPUs (Intel Xeon).", "Our DFT code, r²SCAN single point with band energies (20 atoms, 24 k-points, bands at 57 k-points): 22 s on 16 vCPUs (Intel Xeon).", "Our DFT code, r²SCAN single point with band energies (20 atoms, 24 k-points, bands at 5 k-points): 25 s on 4 vCPUs (Intel Xeon).", "Together these used 19 vCPU-minutes."]}}